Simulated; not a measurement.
{"series": "cyclo[C(CHC)CHCHCHCH]* → CHCHCHCHCCHC*, on the clean faces of conductors", "what_changes": "the face", "about": "These values are gathered from the members' own records, and the series may have further members that aren't given here. A pair of members is compared in the methods that have both. The methods disagree on it if two put it in opposite orders, each by more than any stated margin, and it's otherwise too close to tell if one is within that margin. Signs are counted likewise. A percentage is null where the mean size is within the margin. Agreement between methods doesn't show that they're right.", "quantities": [{"quantity": "the reaction's energy, in eV", "methods_and_checks": ["Plane-wave PAW DFT. rev-vdW-DF2 made the structures and vibrations, from starts that learned potentials proposed, and r²SCAN+rVV10, optB88-vdW and RPBE are single points on those structures. optB88-vdW is close kin to rev-vdW-DF2, so their agreement shows little, and RPBE has no dispersion, so it binds large fragments too weakly. A star marks what is adsorbed. Each fragment is alone in its cell on a clean face, where a film that grows is crowded and rough. Energies are electronic, with no zero-point energy unless they say so. Against 9 binding energies of H, O and small molecules on Ru, Rh and Ir, derived from measurements, the mean absolute error was 0.33 eV (29% of the mean size) in rev-vdW-DF2, 0.49 (43%) in r²SCAN+rVV10, 0.33 (29%) in optB88-vdW and 0.29 (25%) in RPBE. In rev-vdW-DF2, all of them were too strong. RPBE's error is mostly that of NH₃ and two alkanes, which it binds too weakly or not at all. In rev-vdW-DF2, 7 differences between them of over 0.2 eV (0.61 on average) were 25% off, and 100% had the right sign. So rev-vdW-DF2 missed our pass mark (0.2 eV and 25%, with differences under 50% off and 85% right in sign). Trends between faces are barely tested. No measured case had a halogen, a precursor or a large ligand, or was on Mo or a compound."], "members": [{"member": "Ir(111)", "rev-vdW-DF2": 0.03, "r²SCAN+rVV10": -0.06, "optB88-vdW": 0.08, "RPBE": 0.06}, {"member": "Ni(111)", "rev-vdW-DF2": 0.61, "r²SCAN+rVV10": 0.55, "optB88-vdW": 0.67, "RPBE": 0.71}, {"member": "Rh(111)", "rev-vdW-DF2": 0.27, "r²SCAN+rVV10": 0.23, "optB88-vdW": 0.34, "RPBE": 0.34}, {"member": "Ru(10-11)", "rev-vdW-DF2": 0.11, "r²SCAN+rVV10": 0.05, "optB88-vdW": 0.16, "RPBE": 0.21}], "agreement": {"margin": 0.05, "all methods but RPBE": {"on_each_member's_sign": {"agree": 2, "disagree": 1, "too_close_to_tell": 1}, "on_each_pair's_order": {"agree": 6, "disagree": 0}}, "all methods": {"on_each_member's_sign": {"agree": 2, "disagree": 1, "too_close_to_tell": 1}, "on_each_pair's_order": {"agree": 6, "disagree": 0}}, "r²SCAN+rVV10 against rev-vdW-DF2": {"on_each_member's_sign": {"agree": 2, "disagree": 0, "too_close_to_tell": 2}, "on_each_pair's_order": {"agree": 6, "disagree": 0}, "mean_difference": -0.0625, "mean_absolute_difference_as_percent_of_the_mean_size": 24.5, "mean_absolute_difference_in_changes_between_members_as_percent_of_their_mean_size": 7.9}, "optB88-vdW against rev-vdW-DF2": {"on_each_member's_sign": {"agree": 3, "disagree": 0, "too_close_to_tell": 1}, "on_each_pair's_order": {"agree": 6, "disagree": 0}, "mean_difference": 0.0575, "mean_absolute_difference_as_percent_of_the_mean_size": 22.5, "mean_absolute_difference_in_changes_between_members_as_percent_of_their_mean_size": 3.7}, "RPBE against rev-vdW-DF2": {"on_each_member's_sign": {"agree": 3, "disagree": 0, "too_close_to_tell": 1}, "on_each_pair's_order": {"agree": 6, "disagree": 0}, "mean_difference": 0.075, "mean_absolute_difference_as_percent_of_the_mean_size": 29.4, "mean_absolute_difference_in_changes_between_members_as_percent_of_their_mean_size": 12.6}}}, {"quantity": "the barrier, as the rise from the reactants to the highest of them, the top and the products, in eV", "methods_and_checks": ["Plane-wave PAW DFT. rev-vdW-DF2 made the structures and vibrations, from starts that learned potentials proposed, and r²SCAN+rVV10, optB88-vdW and RPBE are single points on those structures. optB88-vdW is close kin to rev-vdW-DF2, so their agreement shows little, and RPBE has no dispersion, so it binds large fragments too weakly. A star marks what is adsorbed. Each fragment is alone in its cell on a clean face, where a film that grows is crowded and rough. Energies are electronic, with no zero-point energy unless they say so. Against 15 barriers of small molecules on Ru, Rh, Ir and NiAl, derived from measurements (three are those of functionals that match molecular beams, one of them RPBE), the mean absolute error was 0.41 eV (46% of the mean size) in rev-vdW-DF2, 0.50 (55%) in r²SCAN+rVV10, 0.35 (39%) in optB88-vdW and 0.16 (18%) in RPBE. On average rev-vdW-DF2 put the 7 from the gas 0.56 eV (77%) too low, the 5 splittings on the surface 0.29 eV (31%) too low and the 3 recombinations 0.28 eV (22%) too high. In rev-vdW-DF2, 29 differences between them of over 0.2 eV (0.87 on average) were 58% off, and 86% had the right sign. So rev-vdW-DF2 missed our pass mark (0.2 eV and 25%, with differences under 50% off and 85% right in sign). RPBE met it. Trends between faces are barely tested. No measured case had a halogen, a precursor or a large ligand, or was on Mo or a silicide."], "members": [{"member": "Ir(111)", "rev-vdW-DF2": 1.24, "r²SCAN+rVV10": 1.3, "optB88-vdW": 1.28, "RPBE": 1.26}, {"member": "Ni(111)", "rev-vdW-DF2": 0.86, "r²SCAN+rVV10": 0.95, "optB88-vdW": 0.94, "RPBE": 0.96}, {"member": "Rh(111)", "rev-vdW-DF2": 1.13, "r²SCAN+rVV10": 1.18, "optB88-vdW": 1.2, "RPBE": 1.2}, {"member": "Ru(10-11)", "rev-vdW-DF2": 0.82, "r²SCAN+rVV10": 0.84, "optB88-vdW": 0.9, "RPBE": 0.91}], "agreement": {"margin": 0.05, "all methods but RPBE": {"on_each_member's_sign": {"agree": 4, "disagree": 0}, "on_each_pair's_order": {"agree": 5, "disagree": 0, "too_close_to_tell": 1}}, "all methods": {"on_each_member's_sign": {"agree": 4, "disagree": 0}, "on_each_pair's_order": {"agree": 5, "disagree": 0, "too_close_to_tell": 1}}, "r²SCAN+rVV10 against rev-vdW-DF2": {"on_each_member's_sign": {"agree": 4, "disagree": 0}, "on_each_pair's_order": {"agree": 5, "disagree": 0, "too_close_to_tell": 1}, "mean_difference": 0.055, "mean_absolute_difference_as_percent_of_the_mean_size": 5.4, "mean_absolute_difference_in_changes_between_members_as_percent_of_their_mean_size": 14.4}, "optB88-vdW against rev-vdW-DF2": {"on_each_member's_sign": {"agree": 4, "disagree": 0}, "on_each_pair's_order": {"agree": 5, "disagree": 0, "too_close_to_tell": 1}, "mean_difference": 0.0675, "mean_absolute_difference_as_percent_of_the_mean_size": 6.7, "mean_absolute_difference_in_changes_between_members_as_percent_of_their_mean_size": 8.5}, "RPBE against rev-vdW-DF2": {"on_each_member's_sign": {"agree": 4, "disagree": 0}, "on_each_pair's_order": {"agree": 5, "disagree": 0, "too_close_to_tell": 1}, "mean_difference": 0.07, "mean_absolute_difference_as_percent_of_the_mean_size": 6.9, "mean_absolute_difference_in_changes_between_members_as_percent_of_their_mean_size": 17.0}}}]}